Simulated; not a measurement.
{"formula": "MgZn3Se4", "space_group": "P-43m", "property": "point defect", "of": {"defect": "Al on Zn's site"}, "method": {"name": "r²SCAN supercell at one k-point, searched from several starting structures in PBEsol, corrected for its size, and set against HSE06's band edges, with the energies of the states that are stable or nearly so from a larger supercell of 96 atoms", "program": "VASP 6.6.1, with our DFT code for the band edges and the permittivity, and pydefect 0.10.1 for the correction", "known_error": "Twenty donors' levels were 0.15 eV from measured ones on average, but the seven deeper than 0.1 eV were 0.4 off and the worst 1.4; formation energies were 0.5 eV off for Schottky and Frenkel pairs, nearly all in halides, and a like calculation of neutral oxygen vacancies was 0.8 eV off; those tests had no larger supercell."}, "notes": ["The remaining notes are on the crystal's structure and ground state.", "The gap in r²SCAN is typically 20 to 30% too narrow, by our tests."], "caution": "Some of these results are doubtful; see the notes after them.", "values": {"host_band_gap_eV": 2.63, "stable_charges": [1, 0], "transition_levels": [{"charges": "+1/0", "above_valence_band_eV": 2.61, "below_conduction_band_eV": 0.03, "kind": "shallow donor"}], "formation_energy_with_fermi_level_at_valence_band_top_eV": {"+1": -1.73, "0": 0.88, "-1": 4.3}, "formation_energy_with_fermi_level_in_mid_gap_eV": -0.41, "growth_for_these_energies": {"favours_the_defect": "most", "chemical_potentials_from_elements_at_0_K_eV": {"Al": -0.07, "Zn": 0.0}, "in_equilibrium_with": ["the phases into which the crystal would decompose, in its place", "elemental Zn", "solid MgSe from the Materials Project", "solid ZnAl₂Se₄ from the Materials Project"]}}, "structure": {"cell": {"a": 5.738}, "sites": [["Mg", "1a", 0, 0, 0], ["Zn", "3c", 0, 0.5, 0.5], ["Se", "4e", 0.2562, 0.2562, 0.2562]], "relaxed_in": "r²SCAN", "starting_structure": "an ordered model of a disordered alloy, made by putting other elements into a structure from the Materials Project or the Crystallography Open Database and relaxing it with the learned potential PET-OMat"}, "ground_state": {"method": "r²SCAN", "program": "our DFT code", "energy_above_hull_meV_per_atom": 14, "magnetic_order": "none"}, "notes_on_the_results": {"notes": ["Charges from +1 to −3 were calculated, in a supercell of 48 atoms whose images lie 9.9 Å apart. There, at one mean-value k-point, away from Γ, VASP relaxed 14 defect structures with PBEsol, and then, with r²SCAN, the best at each charge that the defect held. A relaxation stops, often at its first step in the second functional, once it is predicted to gain under 4 meV more in the first or 8 meV in the second, and that gain is counted. One that runs out of steps may have up to 50 meV left. The size correction (after Kumagai and Oba) uses a static permittivity of 8.8.", "Aligned by the mean electrostatic potential, HSE06's valence-band top lies 0.34 eV below r²SCAN's, and its conduction-band bottom 0.17 eV above r²SCAN's, whose gap is 2.12 eV with the supercell's settings. Unless it is said below, a deep level stays put while those edges move, so its depth changes by that edge's shift.", "With r²SCAN, VASP also relaxed the states that are stable or nearly so in a larger supercell, of 96 atoms whose images lie 14.1 Å apart, and corrected them likewise. That changed their energies by −0.01 eV at +1. The results include those changes, while the structures and any other state's energy are the first cell's. Counting from the valence-band top, the first cell alone gave (+1/0) shallow, about 0.028 eV from the conduction-band bottom by a hydrogen-like model.", "The level (+1/0) is shallow: no deeper state of its electron was found by a search that began in PBEsol, and a hydrogen-like model with a calculated band mass of 0.16 free-electron masses binds it by roughly 0.028 eV. No negative state was found to be stable in the gap (though the crossing (+1/−1) lies only 0.38 eV inside the conduction band).", "At a charge of +1, it has 4 Se at 2.41 Å, where Zn had 4 Se at 2.46 Å.", "At a charge of −1 it or the atoms near it can rearrange, but the best such structure that was found misses being stable by 0.79 eV where it comes nearest: it has 1 Zn at 2.44 Å and 3 Se at 2.46 Å, where Zn had 4 Se at 2.46 Å (of which 1 Se is now 2.97 Å away), and lies 0.8 Å off the site, and one Zn atom has moved 1.3 Å towards the defect's site.", "These energies put the crystal 14 meV per atom above its competing phases of other formulas, which is within the functional's error, so it is taken as level with them, which narrows the chemical potentials' range or fixes them.", "With the Fermi level at the valence-band top, the formation energy is 8.22 eV at a charge of −2 and 11.80 eV at −3. By these runs those charges are never stable, and in a larger cell the defect may not keep them.", "With the Fermi level less than 1.73 eV above the valence-band top its energy is below zero, so it would form until it had pushed the Fermi level back.", "Only the nearest neighbours are listed, so longer bonds may be left out. HSE06 often makes so wide a gap too narrow, by a few tenths of an eV or, in the widest, by over 2 eV, so levels may lie further from one edge or both than is given, and one just inside the true gap may be missed. The edges' error also passes into the formation energies of charged states, and of those with a shallow or localised carrier.", "Another form of this crystal is 2 meV per atom lower, so this one may be unstable to a distortion that this supercell can't hold."]}, "run_times": {"this_property": ["Our DFT code, r²SCAN single point (8 atoms, 54 k-points): 3 s on 4 vCPUs (AMD EPYC 9R45).", "Our DFT code, HSE06 single point (8 atoms, 54 k-points): 18 s on 16 vCPUs (AMD EPYC).", "Our DFT code, r²SCAN single point with band energies (8 atoms, 5×5×5 k-mesh, bands at 4 k-points): 8 s on 4 vCPUs (AMD EPYC).", "Our DFT code, r²SCAN DFPT Γ-point phonons, permittivity and Born charges with their ground state (8 atoms, 5×5×5 k-mesh, further k-points of its own for the field's response): 76 s on 4 vCPUs (Intel Xeon 6975P-C).", "pydefect, finite-size charge corrections, 18 runs: 2 to 4 s each on 4 vCPUs, summing to 48 s.", "Its runs, timed or not, include those on the perfect crystal, and any on an element, but not those behind its hull of competing phases."]}}